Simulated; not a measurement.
{"material": "RhBi on Ge(001)", "family": "metallic compounds on silicon and germanium", "design": {"semiconductor": "Ge", "face": "(001)", "contact": "RhBi"}, "name": "RhBi on Ge(001)", "semiconductor": "Ge", "semiconductor_face": "(001)", "contact": "RhBi", "contact_structure": "relaxed from COD 9008914", "contact_space_group": "P6_3/mmc", "spin": "none, so any magnetic order is left out", "terminating_element": null, "segregated_element": null, "method": "Periodic cells of alternating semiconductor and contact, each with two interfaces and its own orientation of the contact, which takes the strain. The learned potential PET-MAD chose each cell's endings and arrangement. Our DFT code then relaxed all but the semiconductor's middle in r²SCAN (PAW, 480 eV). A barrier joins r²SCAN's Fermi level to the bulk's HSE06 band edges through the electrostatic potential in that middle, with spin–orbit coupling in the valence edge. It and the interface energy are means of the cell's two interfaces. The interface energy is against the bulk semiconductor and the strained contact, whose strain energy is the learned potential's, at the chemical potentials given, which are in the middle of any range that is left free, and against the pure element for any added atoms. That with no reservoir has each cell at the potentials that favour it least, of those that the two crystals allow. A relaxation has settled once its forces are under 0.12 eV/Å and the next step promises under 0.03 eV, or once they are under 0.35 eV/Å and two steps have gained under 0.03 eV.", "check_against_measurements": {"summary": "This method failed its comparison with measurements on such contacts. Against published barriers of 12 compound contacts on Si and Ge, half of them sputtered nitrides and most with one reading, it was 0.30 eV off (root mean square). The difference between two contacts was 0.36 eV off, which is worse than the 0.26 eV of predicting none, and had the right sign in only 7 of 18 pairs that differ by 0.2 eV or more. Three of the nitrides, including the worst miss, had an amorphous layer at the interface, which the calculation lacks, but it fails without them too. SiGe and interface energies are unchecked. So these values are this method's, and aren't known to be a real contact's.", "properties": {}}, "known_limit": "In the comparison with measurements, six of the seven contacts on Ge whose electron barriers were calculated under 0.35 eV measure 0.49 to 0.60 eV. So a low calculated electron barrier on Ge, or a high one for holes, is probably not a real contact's.", "notes": ["every interface is clean and at 0 K; the search lets the outer 3 to 4 Å of each crystal mix, which for a reactive metal can take up most or all of the contact, as that may be only 11 Å thick", "the search is short and can miss the lowest arrangement, and the barriers have no image lowering or band bending", "the k-mesh is shifted to leave out the zone's centre, so states at a band's very edge aren't sampled; a negative barrier means that the Fermi level lies in the band, and its size is rough", "VASP supplied the band edges' small steps from the k-mesh to the true extrema, and the spin–orbit shift"], "caution": "Some of these results are doubtful; see the notes after them.", "electron_barrier_eV": 0.64, "hole_barrier_eV": 0.01, "hse06_band_gap_eV": 0.65, "interface_energy_J_per_m2": 0.26, "interface_energy_with_no_reservoir_J_per_m2": 0.4, "values_are": "means over the cells", "cells_without_a_result": 0, "barrier_standard_error_eV": 0.08, "barrier_standard_error_is": "from the 0.14 eV by which such a contact's cells usually scatter", "chemical_potentials_against_the_elements_eV": {"Ge": 0.0, "Rh": -0.19, "Bi": -0.19}, "cells": [{"contact_face": "(10-10)", "contact_strains_percent": [5.8, -2.8], "area_angstrom2": 96.6, "formula": "Bi32Ge94Rh43", "electron_barrier_eV": 0.51, "hole_barrier_eV": 0.15, "interface_energy_J_per_m2": -0.01, "k_mesh": [4, 2, 1], "largest_force_eV_per_angstrom": 0.063, "relaxation_settled": true, "thickest_mixed_layer_angstrom": 1.9, "contact_atoms": 75, "contact_atoms_over_3.6_angstrom_from_the_semiconductors": 44, "structure_from_the_learned_potential": {"lattice_angstrom": [[8.027, 0.0, 0.0], [0.0, 12.04, 0.0], [2.671, 3.09, 38.066]], "species": ["Bi", "Bi", "Bi", "Bi", "Bi", "Bi", "Bi", "Bi", "Rh", "Rh", "Rh", "Rh", "Ge", "Rh", "Ge", "Ge", "Ge", "Rh", "Rh", "Ge", "Rh", "Ge", "Rh", "Rh", "Ge", "Ge", "Ge", "Ge", "Ge", "Ge", "Ge", "Ge", "Ge", "Ge", "Ge", "Ge", "Ge", "Ge", "Ge", "Ge", "Ge", "Ge", "Ge", "Ge", "Ge", "Ge", "Ge", "Ge", "Ge", "Ge", "Ge", "Ge", "Ge", "Ge", "Ge", "Ge", "Ge", "Ge", "Ge", "Ge", "Ge", "Ge", "Ge", "Ge", "Ge", "Ge", "Ge", "Ge", "Ge", "Ge", "Ge", "Ge", "Ge", "Ge", "Ge", "Ge", "Ge", "Ge", "Ge", "Ge", "Ge", "Ge", "Ge", "Ge", "Ge", "Ge", "Ge", "Ge", "Ge", "Ge", "Ge", "Ge", "Ge", "Ge", "Ge", "Ge", "Ge", "Ge", "Ge", "Ge", "Ge", "Ge", "Ge", "Ge", "Ge", "Ge", "Ge", "Ge", "Rh", "Ge", "Rh", "Rh", "Rh", "Rh", "Ge", "Ge", "Ge", "Rh", "Rh", "Rh", "Rh", "Bi", "Bi", "Bi", "Bi", "Bi", "Bi", "Bi", "Bi", "Rh", "Rh", "Rh", "Rh", "Rh", "Rh", "Rh", "Rh", "Bi", "Bi", "Bi", "Bi", "Bi", "Bi", "Bi", "Bi", "Rh", "Rh", "Rh", "Rh", "Rh", "Rh", "Rh", "Rh", "Bi", "Bi", "Bi", "Bi", "Bi", "Bi", "Bi", "Bi", "Rh", "Rh", "Rh", "Rh", "Rh", "Rh", "Rh", "Rh"], "cartesian_positions_angstrom": [[1.311, 7.908, -13.881], [5.376, 1.809, -13.822], [1.341, 1.957, -13.796], [5.408, 7.855, -13.641], [7.42, 11.071, -12.797], [3.28, 11.063, -12.761], [3.371, 4.73, -12.613], [7.363, 4.74, -12.602], [5.386, 3.148, -11.355], [5.496, 0.298, -11.294], [1.334, 0.37, -11.289], [1.488, 3.232, -11.243], [0.413, 8.228, -11.225], [5.994, 7.793, -10.935], [7.422, 1.811, -10.732], [3.418, 1.8, -10.695], [4.687, 9.882, -10.553], [2.19, 9.588, -10.337], [1.868, 6.372, -10.246], [4.286, 6.272, -10.295], [7.204, 10.231, -10.155], [7.462, 6.236, -9.665], [7.468, 3.834, -9.364], [3.532, 11.852, -9.351], [5.162, 4.259, -9.172], [1.162, 11.374, -9.084], [1.876, 4.272, -9.023], [5.969, 11.922, -8.82], [2.215, 8.023, -8.54], [6.319, 8.463, -8.544], [3.696, 4.005, -7.226], [4.227, 8.078, -7.147], [7.844, 0.024, -7.13], [0.211, 8.018, -7.068], [7.976, 4.004, -7.09], [3.893, -0.012, -7.065], [3.99, 2.036, -5.732], [4.022, 6.02, -5.756], [4.025, 10.024, -5.663], [0.005, 2.01, -5.688], [0.011, 6.008, -5.679], [-0.008, 10.05, -5.682], [6.02, 10.033, -4.257], [6.02, 2.007, -4.257], [6.02, 6.02, -4.257], [2.007, 10.033, -4.257], [2.007, 2.007, -4.257], [2.007, 6.02, -4.257], [6.02, 12.04, -2.838], [6.02, 4.013, -2.838], [6.02, 8.027, -2.838], [2.007, 12.04, -2.838], [2.007, 4.013, -2.838], [2.007, 8.027, -2.838], [0.0, 8.027, -1.419], [0.0, 0.0, -1.419], [0.0, 4.013, -1.419], [4.013, 8.027, -1.419], [4.013, 0.0, -1.419], [4.013, 4.013, -1.419], [0.0, 10.033, 0.0], [0.0, 2.007, 0.0], [0.0, 6.02, 0.0], [4.013, 10.033, 0.0], [4.013, 2.007, 0.0], [4.013, 6.02, 0.0], [2.007, 6.02, 1.419], [2.007, 10.033, 1.419], [2.007, 2.007, 1.419], [6.02, 6.02, 1.419], [6.02, 10.033, 1.419], [6.02, 2.007, 1.419], [2.007, 8.027, 2.838], [2.007, 12.04, 2.838], [2.007, 4.013, 2.838], [6.02, 8.027, 2.838], [6.02, 12.04, 2.838], [6.02, 4.013, 2.838], [4.013, 4.013, 4.257], [4.013, 8.027, 4.257], [4.013, 0.0, 4.257], [8.027, 4.013, 4.257], [8.027, 8.027, 4.257], [8.027, 0.0, 4.257], [4.002, 6.016, 5.639], [4.011, 10.039, 5.649], [4.026, 2.002, 5.774], [8.028, 6.016, 5.64], [8.019, 10.039, 5.649], [8.013, 2.002, 5.775], [6.013, 6.031, 7.027], [2.001, 5.958, 7.048], [2.0, 10.05, 7.048], [6.014, 10.101, 7.056], [2.006, 1.932, 7.253], [6.018, 2.0, 7.329], [2.0, 8.001, 8.375], [6.013, 8.053, 8.376], [2.005, 4.03, 8.553], [6.011, 4.194, 8.637], [1.999, 11.889, 8.666], [6.012, 11.924, 8.7], [8.019, 8.075, 9.789], [4.004, 8.083, 9.788], [3.993, 11.527, 10.112], [0.001, 11.529, 10.11], [7.734, 4.759, 10.311], [4.284, 4.761, 10.309], [1.996, 4.329, 10.873], [2.001, 2.102, 11.768], [7.969, 9.637, 11.686], [4.057, 9.638, 11.693], [0.031, 6.663, 11.851], [3.964, 6.667, 11.842], [6.012, 8.068, 11.851], [1.998, 8.243, 11.852], [6.014, 1.858, 11.944], [0.076, 0.621, 12.262], [3.926, 0.614, 12.264], [4.202, 3.413, 12.38], [7.812, 3.423, 12.386], [6.016, 11.007, 13.448], [2.0, 10.987, 13.464], [6.006, 5.146, 13.54], [2.004, 5.03, 13.593], [0.006, 7.957, 14.663], [4.003, 7.99, 14.657], [0.006, 1.931, 14.812], [4.003, 1.96, 14.815], [6.031, 3.465, 15.962], [6.026, 9.508, 15.834], [1.99, 3.461, 15.975], [1.993, 9.512, 15.833], [6.0, 6.484, 15.949], [6.006, 0.46, 15.977], [2.019, 6.49, 15.96], [2.014, 0.454, 16.001], [-0.008, 5.007, 17.131], [-0.006, 10.963, 17.121], [4.017, 4.961, 17.138], [4.016, 10.927, 17.121], [6.02, 8.046, 18.233], [6.02, 1.96, 18.289], [2.011, 8.039, 18.237], [2.011, 1.943, 18.312], [4.008, 3.467, 19.501], [4.014, 9.49, 19.524], [8.029, 3.475, 19.47], [8.03, 9.495, 19.495], [4.02, 6.502, 19.45], [4.033, 0.435, 19.473], [8.019, 6.506, 19.47], [8.014, 0.454, 19.493], [6.019, 5.011, 20.626], [6.036, 10.959, 20.773], [2.009, 5.031, 20.619], [2.001, 10.988, 20.732], [4.032, 7.983, 21.868], [4.037, 1.863, 21.833], [-0.005, 8.022, 21.85], [-0.018, 1.986, 21.823], [2.061, 3.51, 22.887], [1.998, 9.451, 23.083], [5.968, 3.514, 22.921], [6.059, 9.448, 23.191], [1.988, 6.472, 22.983], [1.939, 0.465, 23.054], [6.05, 6.462, 22.962], [6.1, 0.435, 23.131]]}, "structure_relaxed_in_r2scan": {"lattice_angstrom": [[8.027, 0.0, 0.0], [0.0, 12.04, 0.0], [2.691, 3.094, 37.942]], "species": ["Bi", "Bi", "Bi", "Bi", "Bi", "Bi", "Bi", "Bi", "Rh", "Rh", "Rh", "Rh", "Ge", "Rh", "Ge", "Ge", "Ge", "Rh", "Rh", "Ge", "Rh", "Ge", "Rh", "Rh", "Ge", "Ge", "Ge", "Ge", "Ge", "Ge", "Ge", "Ge", "Ge", "Ge", "Ge", "Ge", "Ge", "Ge", "Ge", "Ge", "Ge", "Ge", "Ge", "Ge", "Ge", "Ge", "Ge", "Ge", "Ge", "Ge", "Ge", "Ge", "Ge", "Ge", "Ge", "Ge", "Ge", "Ge", "Ge", "Ge", "Ge", "Ge", "Ge", "Ge", "Ge", "Ge", "Ge", "Ge", "Ge", "Ge", "Ge", "Ge", "Ge", "Ge", "Ge", "Ge", "Ge", "Ge", "Ge", "Ge", "Ge", "Ge", "Ge", "Ge", "Ge", "Ge", "Ge", "Ge", "Ge", "Ge", "Ge", "Ge", "Ge", "Ge", "Ge", "Ge", "Ge", "Ge", "Ge", "Ge", "Ge", "Ge", "Ge", "Ge", "Ge", "Ge", "Ge", "Ge", "Rh", "Ge", "Rh", "Rh", "Rh", "Rh", "Ge", "Ge", "Ge", "Rh", "Rh", "Rh", "Rh", "Bi", "Bi", "Bi", "Bi", "Bi", "Bi", "Bi", "Bi", "Rh", "Rh", "Rh", "Rh", "Rh", "Rh", "Rh", "Rh", "Bi", "Bi", "Bi", "Bi", "Bi", "Bi", "Bi", "Bi", "Rh", "Rh", "Rh", "Rh", "Rh", "Rh", "Rh", "Rh", "Bi", "Bi", "Bi", "Bi", "Bi", "Bi", "Bi", "Bi", "Rh", "Rh", "Rh", "Rh", "Rh", "Rh", "Rh", "Rh"], "cartesian_positions_angstrom": [[1.342, 7.958, -13.881], [5.394, 1.681, -13.814], [1.349, 2.005, -13.792], [5.439, 7.77, -13.622], [7.45, 11.071, -12.829], [3.3, 10.995, -12.776], [3.347, 4.696, -12.616], [7.386, 4.779, -12.574], [5.404, 3.142, -11.344], [5.479, 0.247, -11.385], [1.367, 0.299, -11.28], [1.432, 3.16, -11.268], [0.457, 8.282, -11.236], [6.029, 7.729, -10.911], [7.415, 1.719, -10.716], [3.42, 1.846, -10.67], [4.714, 9.884, -10.464], [2.231, 9.609, -10.325], [1.892, 6.437, -10.276], [4.32, 6.167, -10.336], [7.209, 10.195, -10.176], [7.499, 6.142, -9.798], [7.452, 3.772, -9.348], [3.564, 11.895, -9.383], [5.156, 4.192, -9.106], [1.183, 11.357, -9.047], [1.862, 4.311, -9.098], [6.017, 11.952, -8.867], [2.216, 8.034, -8.532], [6.326, 8.459, -8.556], [3.619, 4.021, -7.196], [4.236, 8.082, -7.15], [7.834, 0.011, -7.126], [0.21, 8.031, -7.066], [8.082, 3.988, -7.086], [3.853, 0.014, -7.085], [3.979, 2.047, -5.723], [4.019, 6.034, -5.749], [4.022, 10.041, -5.677], [0.009, 1.989, -5.674], [0.016, 6.015, -5.68], [-0.015, 10.048, -5.674], [6.02, 10.033, -4.257], [6.02, 2.007, -4.257], [6.02, 6.02, -4.257], [2.007, 10.033, -4.257], [2.007, 2.007, -4.257], [2.007, 6.02, -4.257], [6.02, 12.04, -2.838], [6.02, 4.013, -2.838], [6.02, 8.027, -2.838], [2.007, 12.04, -2.838], [2.007, 4.013, -2.838], [2.007, 8.027, -2.838], [0.0, 8.027, -1.419], [0.0, 0.0, -1.419], [0.0, 4.013, -1.419], [4.013, 8.027, -1.419], [4.013, 0.0, -1.419], [4.013, 4.013, -1.419], [0.0, 10.033, 0.0], [0.0, 2.007, 0.0], [0.0, 6.02, 0.0], [4.013, 10.033, 0.0], [4.013, 2.007, 0.0], [4.013, 6.02, 0.0], [2.007, 6.02, 1.419], [2.007, 10.033, 1.419], [2.007, 2.007, 1.419], [6.02, 6.02, 1.419], [6.02, 10.033, 1.419], [6.02, 2.007, 1.419], [2.007, 8.027, 2.838], [2.007, 12.04, 2.838], [2.007, 4.013, 2.838], [6.02, 8.027, 2.838], [6.02, 12.04, 2.838], [6.02, 4.013, 2.838], [4.013, 4.013, 4.257], [4.013, 8.027, 4.257], [4.013, 0.0, 4.257], [8.027, 4.013, 4.257], [8.027, 8.027, 4.257], [8.027, 0.0, 4.257], [4.01, 6.011, 5.646], [4.015, 10.038, 5.654], [4.034, 2.011, 5.761], [8.027, 6.009, 5.652], [8.022, 10.044, 5.648], [8.012, 2.016, 5.771], [6.013, 6.034, 7.046], [2.009, 5.96, 7.066], [2.0, 10.053, 7.046], [6.022, 10.112, 7.057], [2.018, 1.944, 7.225], [6.014, 2.027, 7.315], [1.99, 8.009, 8.385], [6.013, 8.068, 8.38], [2.037, 4.018, 8.577], [5.963, 4.204, 8.672], [2.006, 11.919, 8.645], [6.018, 11.965, 8.685], [8.012, 8.056, 9.814], [3.998, 8.151, 9.783], [4.004, 11.516, 10.092], [0.006, 11.563, 10.088], [7.68, 4.804, 10.412], [4.233, 4.815, 10.374], [1.934, 4.239, 10.904], [2.03, 2.016, 11.667], [7.951, 9.675, 11.647], [4.026, 9.685, 11.723], [-0.027, 6.717, 11.946], [3.959, 6.788, 11.813], [5.998, 8.156, 11.864], [1.956, 8.273, 11.893], [6.02, 1.798, 11.824], [0.107, 0.646, 12.25], [3.904, 0.536, 12.262], [4.209, 3.334, 12.362], [7.704, 3.531, 12.506], [6.028, 11.034, 13.477], [1.969, 10.947, 13.479], [5.871, 5.186, 13.588], [2.002, 4.88, 13.627], [0.006, 7.726, 14.725], [4.0, 8.103, 14.656], [-0.01, 1.706, 14.817], [4.02, 2.094, 14.826], [6.244, 3.477, 15.876], [6.206, 9.492, 15.786], [1.775, 3.411, 16.024], [1.814, 9.484, 15.842], [5.789, 6.475, 16.064], [5.825, 0.451, 16.107], [2.214, 6.45, 15.938], [2.211, 0.409, 15.943], [-0.009, 5.186, 17.102], [-0.001, 11.111, 17.082], [4.001, 4.71, 17.127], [4.007, 10.704, 17.056], [6.055, 8.159, 18.221], [6.048, 2.102, 18.288], [2.021, 7.943, 18.213], [2.056, 1.798, 18.296], [3.915, 3.432, 19.597], [3.951, 9.448, 19.544], [8.209, 3.468, 19.32], [8.141, 9.537, 19.395], [4.151, 6.498, 19.255], [4.184, 0.363, 19.284], [7.936, 6.581, 19.486], [7.921, 0.432, 19.486], [6.053, 4.932, 20.535], [6.05, 10.864, 20.689], [2.033, 5.174, 20.525], [2.028, 11.065, 20.65], [4.073, 7.815, 21.792], [4.089, 1.687, 21.75], [0.04, 8.14, 21.797], [0.016, 2.111, 21.735], [2.245, 3.504, 22.669], [2.136, 9.43, 22.96], [5.863, 3.508, 22.838], [6.008, 9.43, 23.088], [1.894, 6.456, 22.957], [1.865, 0.454, 22.969], [6.219, 6.427, 22.854], [6.265, 0.383, 22.994]]}}, {"contact_face": "(10-10)", "contact_strains_percent": [3.1, -0.3], "area_angstrom2": 96.6, "formula": "Bi32Ge90Rh44", "electron_barrier_eV": 0.73, "hole_barrier_eV": -0.08, "interface_energy_J_per_m2": 0.24, "rough_electron_barriers_at_the_semiconductors_upper_and_lower_faces_from_the_field_in_its_middle_eV": [0.6, 0.86], "depth_of_the_deepest_atom_whose_bonding_differs_from_the_bulks_angstrom": 4.3, "k_mesh": [6, 2, 1], "largest_force_eV_per_angstrom": 0.077, "relaxation_settled": true, "thickest_mixed_layer_angstrom": 2.0, "contact_atoms": 76, "contact_atoms_over_3.6_angstrom_from_the_semiconductors": 45, "structure_from_the_learned_potential": {"lattice_angstrom": [[4.013, 4.013, 0.0], [-12.04, 12.04, 0.0], [-2.871, 2.845, 36.842]], "species": ["Bi", "Bi", "Bi", "Bi", "Bi", "Bi", "Bi", "Bi", "Rh", "Rh", "Rh", "Rh", "Rh", "Rh", "Rh", "Ge", "Ge", "Ge", "Ge", "Rh", "Ge", "Ge", "Ge", "Ge", "Rh", "Ge", "Rh", "Ge", "Ge", "Ge", "Ge", "Ge", "Ge", "Ge", "Ge", "Ge", "Ge", "Ge", "Ge", "Ge", "Ge", "Ge", "Ge", "Ge", "Ge", "Ge", "Ge", "Ge", "Ge", "Ge", "Ge", "Ge", "Ge", "Ge", "Ge", "Ge", "Ge", "Ge", "Ge", "Ge", "Ge", "Ge", "Ge", "Ge", "Ge", "Ge", "Ge", "Ge", "Ge", "Ge", "Ge", "Ge", "Ge", "Ge", "Ge", "Ge", "Ge", "Ge", "Ge", "Ge", "Ge", "Ge", "Ge", "Ge", "Ge", "Ge", "Ge", "Ge", "Ge", "Ge", "Ge", "Ge", "Ge", "Ge", "Ge", "Ge", "Ge", "Ge", "Ge", "Ge", "Ge", "Ge", "Ge", "Rh", "Ge", "Rh", "Rh", "Ge", "Rh", "Ge", "Ge", "Rh", "Ge", "Rh", "Rh", "Rh", "Rh", "Rh", "Bi", "Bi", "Bi", "Bi", "Bi", "Bi", "Bi", "Bi", "Rh", "Rh", "Rh", "Rh", "Rh", "Rh", "Rh", "Rh", "Bi", "Bi", "Bi", "Bi", "Bi", "Bi", "Bi", "Bi", "Rh", "Rh", "Rh", "Rh", "Rh", "Rh", "Rh", "Rh", "Bi", "Bi", "Bi", "Bi", "Bi", "Bi", "Bi", "Bi", "Rh", "Rh", "Rh", "Rh", "Rh", "Rh", "Rh", "Rh"], "cartesian_positions_angstrom": [[-7.92, 11.966, -13.765], [-4.946, 8.982, -13.668], [1.152, 2.846, -13.767], [-1.885, 5.924, -13.45], [-7.37, 15.378, -12.583], [-4.419, 12.624, -12.566], [1.704, 6.204, -12.541], [-1.444, 9.443, -12.16], [-4.477, 10.256, -11.217], [-9.138, 11.199, -11.07], [2.217, 3.776, -11.4], [-6.828, 12.78, -11.254], [-6.15, 8.001, -10.904], [0.652, 1.256, -10.557], [-2.158, 4.46, -11.042], [-3.804, 7.949, -10.64], [-6.872, 10.378, -10.61], [-8.94, 13.675, -10.422], [-0.013, 3.569, -10.475], [-1.65, 7.069, -10.249], [0.692, 6.975, -9.566], [-3.24, 10.714, -9.192], [-5.878, 13.765, -9.288], [2.5, 5.203, -9.402], [-5.83, 11.459, -8.678], [-1.845, 5.107, -8.689], [1.856, 3.063, -8.665], [-2.072, 8.555, -8.385], [-6.007, 8.919, -8.34], [-10.138, 12.162, -8.478], [0.08, 4.032, -7.27], [3.749, 3.826, -7.175], [-7.843, 11.962, -7.268], [0.086, 8.178, -7.178], [-4.12, 12.038, -7.033], [-4.046, 8.096, -7.023], [-8.049, 10.08, -5.676], [-8.01, 13.919, -5.696], [-4.009, 6.076, -5.648], [-3.993, 10.061, -5.597], [-0.061, 1.966, -5.786], [0.034, 6.051, -5.748], [-2.007, 10.033, -4.257], [-6.02, 10.033, -4.257], [2.007, 6.02, -4.257], [-2.007, 6.02, -4.257], [-6.02, 14.047, -4.257], [2.007, 2.007, -4.257], [-6.02, 8.027, -2.838], [-6.02, 12.04, -2.838], [-2.007, 4.013, -2.838], [-2.007, 8.027, -2.838], [-10.033, 12.04, -2.838], [2.007, 4.013, -2.838], [0.0, 8.027, -1.419], [-4.013, 8.027, -1.419], [4.013, 4.013, -1.419], [0.0, 4.013, -1.419], [-4.013, 12.04, -1.419], [-8.027, 12.04, -1.419], [-4.013, 6.02, 0.0], [-4.013, 10.033, 0.0], [0.0, 2.007, 0.0], [0.0, 6.02, 0.0], [-8.027, 10.033, 0.0], [-8.027, 14.047, 0.0], [2.007, 6.02, 1.419], [-2.007, 6.02, 1.419], [-6.02, 14.047, 1.419], [2.007, 2.007, 1.419], [-2.007, 10.033, 1.419], [-6.02, 10.033, 1.419], [-2.007, 4.013, 2.838], [-2.007, 8.027, 2.838], [-10.033, 12.04, 2.838], [2.007, 4.013, 2.838], [-6.02, 8.027, 2.838], [-6.02, 12.04, 2.838], [4.013, 4.013, 4.257], [0.0, 4.013, 4.257], [-4.013, 12.04, 4.257], [-8.027, 12.04, 4.257], [0.0, 8.027, 4.257], [-4.013, 8.027, 4.257], [0.036, 2.041, 5.693], [0.07, 6.01, 5.697], [-8.021, 9.986, 5.724], [-7.989, 14.04, 5.581], [-4.081, 6.03, 5.79], [-4.033, 10.047, 5.717], [-6.138, 6.886, 7.139], [-9.915, 14.124, 7.032], [-6.092, 13.866, 7.066], [-6.035, 9.513, 7.162], [-1.941, 5.85, 7.08], [2.085, 5.933, 7.169], [-10.365, 11.956, 8.29], [3.124, 4.163, 8.585], [-1.654, 3.891, 8.663], [-7.035, 12.369, 8.885], [-3.528, 10.86, 9.283], [-4.495, 8.194, 9.36], [-2.351, 6.798, 9.285], [-9.282, 13.92, 9.463], [0.582, 3.097, 9.588], [-5.976, 10.259, 9.509], [-3.526, 9.438, 11.334], [-8.081, 9.067, 10.52], [-8.908, 11.293, 10.253], [-5.104, 5.515, 10.842], [1.21, 6.391, 10.705], [-2.727, 4.835, 10.768], [-7.352, 15.28, 10.785], [2.229, 4.261, 10.941], [-6.017, 7.799, 11.193], [-6.46, 12.967, 11.163], [-1.008, 7.173, 11.238], [0.645, 1.617, 11.474], [-0.377, 4.212, 12.428], [-5.956, 10.404, 12.482], [-8.985, 13.139, 12.47], [-3.348, 7.103, 12.69], [-2.752, 10.76, 13.804], [3.2, 4.737, 13.675], [-3.855, 3.688, 13.803], [-9.694, 9.752, 13.759], [-8.236, 14.284, 14.886], [0.706, 5.197, 14.868], [-2.309, 8.258, 15.046], [-5.197, 11.301, 15.032], [-10.245, 12.264, 14.777], [-1.31, 3.22, 14.88], [-4.289, 6.194, 15.047], [-7.192, 9.318, 14.818], [-7.751, 11.785, 16.057], [1.236, 2.683, 15.954], [-1.748, 5.723, 16.068], [-4.789, 8.766, 16.158], [-11.226, 11.259, 17.24], [-2.289, 2.218, 17.259], [-5.313, 5.262, 17.406], [-8.218, 8.298, 17.338], [2.266, 3.713, 18.339], [-0.777, 6.742, 18.448], [-3.767, 9.793, 18.578], [-6.735, 12.779, 18.48], [0.253, 1.715, 18.36], [-2.779, 4.727, 18.455], [-5.785, 7.793, 18.557], [-8.738, 10.768, 18.475], [-9.27, 13.283, 19.531], [-0.242, 4.214, 19.508], [-3.279, 7.233, 19.629], [-6.255, 10.305, 19.752], [-0.751, 0.712, 20.736], [-3.806, 3.745, 20.836], [-6.757, 6.829, 20.986], [-9.74, 9.732, 20.899], [0.761, 5.24, 21.855], [-2.354, 8.311, 21.977], [-5.243, 11.275, 22.217], [-8.274, 14.285, 21.898], [-1.237, 3.212, 21.894], [-4.216, 6.209, 22.065], [-7.259, 9.268, 22.176], [-10.301, 12.314, 21.903]]}, "structure_relaxed_in_r2scan": {"lattice_angstrom": [[4.013, 4.013, 0.0], [-12.04, 12.04, 0.0], [-2.829, 2.824, 36.709]], "species": ["Bi", "Bi", "Bi", "Bi", "Bi", "Bi", "Bi", "Bi", "Rh", "Rh", "Rh", "Rh", "Rh", "Rh", "Rh", "Ge", "Ge", "Ge", "Ge", "Rh", "Ge", "Ge", "Ge", "Ge", "Rh", "Ge", "Rh", "Ge", "Ge", "Ge", "Ge", "Ge", "Ge", "Ge", "Ge", "Ge", "Ge", "Ge", "Ge", "Ge", "Ge", "Ge", "Ge", "Ge", "Ge", "Ge", "Ge", "Ge", "Ge", "Ge", "Ge", "Ge", "Ge", "Ge", "Ge", "Ge", "Ge", "Ge", "Ge", "Ge", "Ge", "Ge", "Ge", "Ge", "Ge", "Ge", "Ge", "Ge", "Ge", "Ge", "Ge", "Ge", "Ge", "Ge", "Ge", "Ge", "Ge", "Ge", "Ge", "Ge", "Ge", "Ge", "Ge", "Ge", "Ge", "Ge", "Ge", "Ge", "Ge", "Ge", "Ge", "Ge", "Ge", "Ge", "Ge", "Ge", "Ge", "Ge", "Ge", "Ge", "Ge", "Ge", "Ge", "Rh", "Ge", "Rh", "Rh", "Ge", "Rh", "Ge", "Ge", "Rh", "Ge", "Rh", "Rh", "Rh", "Rh", "Rh", "Bi", "Bi", "Bi", "Bi", "Bi", "Bi", "Bi", "Bi", "Rh", "Rh", "Rh", "Rh", "Rh", "Rh", "Rh", "Rh", "Bi", "Bi", "Bi", "Bi", "Bi", "Bi", "Bi", "Bi", "Rh", "Rh", "Rh", "Rh", "Rh", "Rh", "Rh", "Rh", "Bi", "Bi", "Bi", "Bi", "Bi", "Bi", "Bi", "Bi", "Rh", "Rh", "Rh", "Rh", "Rh", "Rh", "Rh", "Rh"], "cartesian_positions_angstrom": [[-7.956, 11.994, -13.705], [-5.007, 8.96, -13.636], [1.123, 2.853, -13.706], [-1.904, 5.984, -13.376], [-7.382, 15.405, -12.539], [-4.407, 12.684, -12.527], [1.588, 6.182, -12.509], [-1.485, 9.483, -12.157], [-4.513, 10.288, -11.251], [-9.157, 11.203, -11.057], [2.257, 3.821, -11.381], [-6.821, 12.753, -11.235], [-6.136, 7.984, -10.918], [0.689, 1.224, -10.452], [-2.077, 4.433, -11.09], [-3.812, 7.976, -10.636], [-6.892, 10.348, -10.556], [-8.899, 13.7, -10.386], [0.034, 3.524, -10.478], [-1.674, 7.065, -10.3], [0.68, 7.067, -9.53], [-3.256, 10.712, -9.196], [-5.87, 13.782, -9.254], [2.486, 5.238, -9.386], [-5.818, 11.481, -8.694], [-1.764, 5.119, -8.753], [1.909, 3.079, -8.642], [-2.097, 8.539, -8.391], [-6.006, 8.872, -8.354], [-10.133, 12.184, -8.429], [0.132, 4.009, -7.229], [3.767, 3.832, -7.13], [-7.818, 11.972, -7.255], [0.054, 8.139, -7.169], [-4.119, 12.042, -7.03], [-4.043, 8.089, -7.018], [-8.042, 10.085, -5.676], [-8.01, 13.914, -5.677], [-4.003, 6.064, -5.656], [-3.993, 10.062, -5.6], [-0.064, 1.954, -5.762], [0.022, 6.027, -5.734], [-2.007, 10.033, -4.257], [-6.02, 10.033, -4.257], [2.007, 6.02, -4.257], [-2.007, 6.02, -4.257], [-6.02, 14.047, -4.257], [2.007, 2.007, -4.257], [-6.02, 8.027, -2.838], [-6.02, 12.04, -2.838], [-2.007, 4.013, -2.838], [-2.007, 8.027, -2.838], [-10.033, 12.04, -2.838], [2.007, 4.013, -2.838], [0.0, 8.027, -1.419], [-4.013, 8.027, -1.419], [4.013, 4.013, -1.419], [0.0, 4.013, -1.419], [-4.013, 12.04, -1.419], [-8.027, 12.04, -1.419], [-4.013, 6.02, 0.0], [-4.013, 10.033, 0.0], [0.0, 2.007, 0.0], [0.0, 6.02, 0.0], [-8.027, 10.033, 0.0], [-8.027, 14.047, 0.0], [2.007, 6.02, 1.419], [-2.007, 6.02, 1.419], [-6.02, 14.047, 1.419], [2.007, 2.007, 1.419], [-2.007, 10.033, 1.419], [-6.02, 10.033, 1.419], [-2.007, 4.013, 2.838], [-2.007, 8.027, 2.838], [-10.033, 12.04, 2.838], [2.007, 4.013, 2.838], [-6.02, 8.027, 2.838], [-6.02, 12.04, 2.838], [4.013, 4.013, 4.257], [0.0, 4.013, 4.257], [-4.013, 12.04, 4.257], [-8.027, 12.04, 4.257], [0.0, 8.027, 4.257], [-4.013, 8.027, 4.257], [0.049, 2.047, 5.681], [0.065, 6.005, 5.688], [-8.002, 9.995, 5.723], [-7.995, 14.041, 5.587], [-4.095, 6.022, 5.782], [-4.054, 10.049, 5.71], [-6.163, 6.858, 7.128], [-9.916, 14.138, 7.063], [-6.08, 13.891, 7.061], [-6.031, 9.483, 7.16], [-1.952, 5.835, 7.059], [2.096, 5.94, 7.128], [-10.392, 12.014, 8.248], [3.11, 4.176, 8.61], [-1.644, 3.874, 8.629], [-7.019, 12.389, 8.87], [-3.462, 10.87, 9.352], [-4.429, 8.259, 9.461], [-2.317, 6.796, 9.276], [-9.2, 13.937, 9.561], [0.582, 3.021, 9.582], [-5.985, 10.264, 9.504], [-3.388, 9.434, 11.424], [-8.051, 9.044, 10.516], [-8.936, 11.232, 10.124], [-5.037, 5.552, 10.777], [1.156, 6.385, 10.707], [-2.685, 4.802, 10.71], [-7.349, 15.265, 10.736], [2.136, 4.26, 10.956], [-5.958, 7.867, 11.3], [-6.462, 12.943, 11.162], [-1.027, 7.213, 11.267], [0.615, 1.58, 11.502], [-0.422, 4.208, 12.417], [-5.877, 10.44, 12.452], [-8.98, 13.037, 12.401], [-3.371, 7.044, 12.685], [-2.747, 10.788, 13.832], [3.146, 4.689, 13.655], [-3.858, 3.675, 13.812], [-9.723, 9.748, 13.752], [-8.26, 14.266, 14.877], [0.698, 5.208, 14.881], [-2.334, 8.292, 14.951], [-5.223, 11.332, 15.068], [-10.291, 12.287, 14.684], [-1.299, 3.212, 14.846], [-4.263, 6.168, 15.097], [-7.184, 9.339, 14.713], [-7.803, 11.768, 16.026], [1.199, 2.659, 15.94], [-1.732, 5.746, 16.044], [-4.789, 8.769, 16.125], [-11.209, 11.281, 17.179], [-2.265, 2.232, 17.233], [-5.38, 5.208, 17.37], [-8.197, 8.326, 17.305], [2.255, 3.721, 18.255], [-0.763, 6.714, 18.434], [-3.78, 9.791, 18.562], [-6.729, 12.769, 18.38], [0.282, 1.692, 18.38], [-2.827, 4.748, 18.37], [-5.79, 7.789, 18.476], [-8.749, 10.778, 18.463], [-9.21, 13.334, 19.477], [-0.274, 4.192, 19.455], [-3.321, 7.202, 19.574], [-6.255, 10.312, 19.677], [-0.796, 0.655, 20.68], [-3.795, 3.768, 20.783], [-6.721, 6.862, 20.914], [-9.772, 9.714, 20.833], [0.732, 5.262, 21.77], [-2.36, 8.336, 21.833], [-5.253, 11.274, 22.137], [-8.28, 14.264, 21.916], [-1.209, 3.174, 21.822], [-4.197, 6.208, 22.055], [-7.279, 9.273, 22.078], [-10.321, 12.321, 21.749]]}}, {"contact_face": "(10-11)", "contact_strains_percent": [3.6, -2.0], "area_angstrom2": 112.7, "formula": "Bi40Ge126Rh36", "electron_barrier_eV": 0.69, "hole_barrier_eV": -0.03, "interface_energy_J_per_m2": 0.56, "k_mesh": [4, 2, 1], "largest_force_eV_per_angstrom": 0.077, "relaxation_settled": true, "thickest_mixed_layer_angstrom": 0.0, "contact_atoms": 76, "contact_atoms_over_3.6_angstrom_from_the_semiconductors": 52, "structure_from_the_learned_potential": {"lattice_angstrom": [[4.013, 8.027, 0.0], [-12.04, 4.013, 0.0], [3.373, -0.395, 40.944]], "species": ["Rh", "Rh", "Rh", "Rh", "Bi", "Bi", "Bi", "Bi", "Rh", "Rh", "Rh", "Rh", "Bi", "Bi", "Bi", "Bi", "Rh", "Rh", "Rh", "Bi", "Bi", "Bi", "Bi", "Rh", "Ge", "Ge", "Ge", "Ge", "Ge", "Ge", "Ge", "Ge", "Ge", "Ge", "Ge", "Ge", "Ge", "Ge", "Ge", "Ge", "Ge", "Ge", "Ge", "Ge", "Ge", "Ge", "Ge", "Ge", "Ge", "Ge", "Ge", "Ge", "Ge", "Ge", "Ge", "Ge", "Ge", "Ge", "Ge", "Ge", "Ge", "Ge", "Ge", "Ge", "Ge", "Ge", "Ge", "Ge", "Ge", "Ge", "Ge", "Ge", "Ge", "Ge", "Ge", "Ge", "Ge", "Ge", "Ge", "Ge", "Ge", "Ge", "Ge", "Ge", "Ge", "Ge", "Ge", "Ge", "Ge", "Ge", "Ge", "Ge", "Ge", "Ge", "Ge", "Ge", "Ge", "Ge", "Ge", "Ge", "Ge", "Ge", "Ge", "Ge", "Ge", "Ge", "Ge", "Ge", "Ge", "Ge", "Ge", "Ge", "Ge", "Ge", "Ge", "Ge", "Ge", "Ge", "Ge", "Ge", "Ge", "Ge", "Ge", "Ge", "Ge", "Ge", "Ge", "Ge", "Ge", "Ge", "Ge", "Ge", "Ge", "Ge", "Ge", "Ge", "Ge", "Ge", "Ge", "Ge", "Ge", "Ge", "Ge", "Ge", "Ge", "Ge", "Ge", "Ge", "Ge", "Ge", "Rh", "Bi", "Bi", "Bi", "Bi", "Rh", "Rh", "Rh", "Bi", "Bi", "Bi", "Bi", "Rh", "Rh", "Rh", "Rh", "Bi", "Bi", "Bi", "Bi", "Rh", "Rh", "Rh", "Rh", "Bi", "Bi", "Bi", "Bi", "Rh", "Rh", "Rh", "Rh", "Bi", "Bi", "Bi", "Bi", "Rh", "Rh", "Rh", "Rh", "Bi", "Bi", "Bi", "Bi", "Rh", "Rh", "Rh", "Rh", "Bi", "Bi", "Bi", "Bi"], "cartesian_positions_angstrom": [[-6.088, 5.878, -16.851], [1.929, 7.899, -16.798], [-2.054, 6.908, -16.782], [-10.116, 4.867, -16.784], [-7.596, 10.587, -16.469], [-3.52, 4.596, -16.418], [0.466, 5.588, -16.396], [-7.608, 3.622, -16.295], [-6.83, 8.14, -15.233], [1.214, 3.152, -15.137], [-2.705, 2.183, -15.131], [-2.791, 9.242, -15.122], [-5.981, 5.784, -14.133], [2.058, 7.752, -14.062], [-1.928, 6.828, -14.047], [-10.19, 4.682, -14.043], [-7.578, 10.385, -13.73], [0.494, 5.581, -13.604], [-3.509, 4.657, -13.611], [-4.965, 2.397, -13.458], [-4.98, 9.198, -13.432], [-0.929, 3.271, -13.34], [-8.961, 8.086, -13.35], [-7.683, 3.789, -13.26], [-8.048, 5.674, -11.66], [-3.854, 5.616, -11.482], [0.11, 6.582, -11.395], [-7.938, 10.893, -11.387], [-0.091, 1.429, -11.263], [-0.047, 9.156, -11.183], [-3.976, 10.553, -11.201], [-5.98, 6.0, -10.199], [-10.015, 5.964, -10.052], [-1.932, 6.06, -10.016], [2.116, 6.183, -10.0], [-6.036, 10.237, -9.908], [-2.067, 1.905, -9.888], [-1.999, 9.909, -9.872], [-9.989, 8.065, -8.71], [-6.027, 8.04, -8.697], [-1.986, 4.018, -8.61], [-5.957, 4.037, -8.607], [-2.101, 7.949, -8.438], [-10.006, 4.112, -8.404], [1.999, 8.012, -8.383], [-8.018, 8.027, -7.205], [0.05, 4.012, -7.198], [-3.975, 4.026, -7.138], [-4.119, 8.012, -7.099], [-7.947, 4.041, -7.099], [-0.053, 8.005, -7.052], [0.011, 0.028, -7.018], [0.007, 2.054, -5.675], [-0.001, 5.983, -5.685], [-8.014, 6.051, -5.697], [-8.019, 10.009, -5.694], [-4.018, 2.019, -5.686], [-4.025, 6.011, -5.68], [-4.015, 10.04, -5.69], [-6.02, 10.033, -4.257], [-10.033, 6.02, -4.257], [-6.02, 2.007, -4.257], [-6.02, 6.02, -4.257], [2.007, 6.02, -4.257], [-2.007, 2.007, -4.257], [-2.007, 6.02, -4.257], [-10.033, 4.013, -2.838], [-10.033, 8.027, -2.838], [-6.02, 4.013, -2.838], [-6.02, 8.027, -2.838], [2.007, 8.027, -2.838], [-2.007, 4.013, -2.838], [-2.007, 8.027, -2.838], [-4.013, 8.027, -1.419], [-8.027, 4.013, -1.419], [0.0, 8.027, -1.419], [-4.013, 4.013, -1.419], [-8.027, 8.027, -1.419], [0.0, 0.0, -1.419], [0.0, 4.013, -1.419], [-4.013, 10.033, 0.0], [-8.027, 6.02, 0.0], [-4.013, 2.007, 0.0], [-4.013, 6.02, 0.0], [-8.027, 10.033, 0.0], [0.0, 2.007, 0.0], [0.0, 6.02, 0.0], [-2.007, 6.02, 1.419], [-6.02, 2.007, 1.419], [2.007, 6.02, 1.419], [-2.007, 2.007, 1.419], [-6.02, 6.02, 1.419], [-6.02, 10.033, 1.419], [-10.033, 6.02, 1.419], [-2.007, 8.027, 2.838], [-6.02, 4.013, 2.838], [2.007, 8.027, 2.838], [-2.007, 4.013, 2.838], [-6.02, 8.027, 2.838], [-10.033, 4.013, 2.838], [-10.033, 8.027, 2.838], [0.0, 4.013, 4.257], [0.0, 8.027, 4.257], [-8.027, 8.027, 4.257], [0.0, 0.0, 4.257], [-4.013, 4.013, 4.257], [-4.013, 8.027, 4.257], [-8.027, 4.013, 4.257], [-0.004, 6.022, 5.683], [-4.01, 2.005, 5.674], [-8.036, 10.044, 5.691], [-0.024, 1.996, 5.688], [-4.01, 6.019, 5.684], [-4.011, 10.041, 5.687], [-8.027, 6.008, 5.685], [-10.051, 5.967, 7.092], [-6.002, 2.016, 7.102], [-6.014, 6.004, 7.111], [-6.021, 10.074, 7.111], [-2.006, 6.011, 7.117], [1.99, 6.046, 7.122], [-2.034, 1.973, 7.131], [-10.049, 7.993, 8.437], [-5.972, 8.049, 8.473], [-2.088, 3.985, 8.528], [-1.905, 8.042, 8.525], [-6.057, 3.998, 8.565], [1.994, 8.024, 8.638], [-10.089, 4.016, 8.626], [-8.024, 8.039, 9.802], [-0.027, 3.913, 9.83], [-3.924, 8.107, 9.86], [-4.077, 3.99, 10.037], [-8.05, 4.008, 10.035], [0.002, 8.013, 10.126], [3.966, 7.986, 10.141], [-4.019, 6.146, 11.296], [-7.966, 6.122, 11.312], [0.016, 5.814, 11.33], [-8.139, 9.864, 11.423], [-4.089, 9.991, 11.439], [-0.017, 2.061, 11.479], [-4.054, 2.024, 11.626], [-2.042, 5.497, 12.622], [-5.971, 6.9, 12.606], [-9.943, 6.595, 12.69], [1.916, 5.156, 12.81], [-6.132, 9.472, 12.818], [-6.18, 2.407, 12.907], [-1.988, 2.354, 13.085], [-2.356, 4.243, 14.69], [2.941, 7.964, 14.776], [-9.101, 4.747, 14.766], [-1.039, 6.852, 14.852], [-5.07, 5.629, 14.884], [-6.526, 3.368, 15.036], [-6.522, 10.47, 15.028], [1.552, 5.669, 15.151], [0.153, 3.342, 15.466], [-4.095, 9.228, 15.474], [-8.082, 8.296, 15.486], [-4.054, 2.242, 15.558], [-3.225, 6.809, 16.546], [-7.325, 5.837, 16.559], [-11.244, 4.87, 16.562], [0.809, 7.911, 16.659], [-2.423, 4.403, 17.723], [-6.485, 10.462, 17.821], [-6.51, 3.426, 17.844], [1.578, 5.464, 17.892], [0.082, 3.159, 18.204], [-3.967, 9.141, 18.206], [-7.951, 8.151, 18.22], [-3.946, 2.146, 18.275], [-5.449, 6.836, 18.358], [-9.45, 5.857, 18.402], [-1.436, 7.864, 18.394], [-1.387, 0.86, 18.404], [-8.672, 3.469, 19.666], [-8.646, 10.515, 19.672], [-4.663, 4.492, 19.629], [-0.635, 5.497, 19.646], [-7.864, 8.124, 20.964], [0.157, 3.124, 20.978], [-3.848, 9.12, 20.971], [-3.847, 2.126, 21.015], [-9.35, 5.821, 21.183], [-1.314, 0.807, 21.204], [-5.347, 6.822, 21.16], [-1.323, 7.828, 21.183], [-6.816, 4.506, 21.39], [-6.823, 11.546, 21.405], [-2.812, 5.504, 21.356], [1.202, 6.535, 21.4], [-6.038, 9.154, 22.696], [2.015, 4.158, 22.703], [-6.023, 2.131, 22.724], [-1.992, 3.137, 22.741], [-9.251, 5.785, 23.967], [-1.211, 0.793, 24.011], [-5.273, 6.77, 23.963], [-1.212, 7.79, 23.975]]}, "structure_relaxed_in_r2scan": {"lattice_angstrom": [[4.013, 8.027, 0.0], [-12.04, 4.013, 0.0], [3.365, -0.369, 40.868]], "species": ["Rh", "Rh", "Rh", "Rh", "Bi", "Bi", "Bi", "Bi", "Rh", "Rh", "Rh", "Rh", "Bi", "Bi", "Bi", "Bi", "Rh", "Rh", "Rh", "Bi", "Bi", "Bi", "Bi", "Rh", "Ge", "Ge", "Ge", "Ge", "Ge", "Ge", "Ge", "Ge", "Ge", "Ge", "Ge", "Ge", "Ge", "Ge", "Ge", "Ge", "Ge", "Ge", "Ge", "Ge", "Ge", "Ge", "Ge", "Ge", "Ge", "Ge", "Ge", "Ge", "Ge", "Ge", "Ge", "Ge", "Ge", "Ge", "Ge", "Ge", "Ge", "Ge", "Ge", "Ge", "Ge", "Ge", "Ge", "Ge", "Ge", "Ge", "Ge", "Ge", "Ge", "Ge", "Ge", "Ge", "Ge", "Ge", "Ge", "Ge", "Ge", "Ge", "Ge", "Ge", "Ge", "Ge", "Ge", "Ge", "Ge", "Ge", "Ge", "Ge", "Ge", "Ge", "Ge", "Ge", "Ge", "Ge", "Ge", "Ge", "Ge", "Ge", "Ge", "Ge", "Ge", "Ge", "Ge", "Ge", "Ge", "Ge", "Ge", "Ge", "Ge", "Ge", "Ge", "Ge", "Ge", "Ge", "Ge", "Ge", "Ge", "Ge", "Ge", "Ge", "Ge", "Ge", "Ge", "Ge", "Ge", "Ge", "Ge", "Ge", "Ge", "Ge", "Ge", "Ge", "Ge", "Ge", "Ge", "Ge", "Ge", "Ge", "Ge", "Ge", "Ge", "Ge", "Ge", "Ge", "Ge", "Ge", "Rh", "Bi", "Bi", "Bi", "Bi", "Rh", "Rh", "Rh", "Bi", "Bi", "Bi", "Bi", "Rh", "Rh", "Rh", "Rh", "Bi", "Bi", "Bi", "Bi", "Rh", "Rh", "Rh", "Rh", "Bi", "Bi", "Bi", "Bi", "Rh", "Rh", "Rh", "Rh", "Bi", "Bi", "Bi", "Bi", "Rh", "Rh", "Rh", "Rh", "Bi", "Bi", "Bi", "Bi", "Rh", "Rh", "Rh", "Rh", "Bi", "Bi", "Bi", "Bi"], "cartesian_positions_angstrom": [[-6.077, 5.879, -16.798], [1.929, 7.89, -16.789], [-2.014, 6.881, -16.777], [-10.125, 4.879, -16.782], [-7.586, 10.58, -16.455], [-3.528, 4.606, -16.371], [0.469, 5.58, -16.379], [-7.623, 3.635, -16.254], [-6.875, 8.142, -15.194], [1.213, 3.175, -15.113], [-2.703, 2.185, -15.091], [-2.809, 9.243, -15.111], [-5.997, 5.829, -14.07], [2.044, 7.787, -14.049], [-1.95, 6.844, -14.046], [-10.214, 4.722, -14.028], [-7.603, 10.429, -13.736], [0.491, 5.604, -13.605], [-3.549, 4.66, -13.571], [-4.956, 2.37, -13.448], [-4.997, 9.184, -13.405], [-0.931, 3.289, -13.285], [-8.977, 8.123, -13.295], [-7.708, 3.764, -13.294], [-8.035, 5.581, -11.601], [-3.877, 5.523, -11.413], [0.101, 6.583, -11.377], [-7.936, 10.868, -11.365], [-0.057, 1.398, -11.238], [-0.041, 9.149, -11.148], [-3.972, 10.554, -11.182], [-5.999, 5.977, -10.146], [-10.004, 5.954, -10.025], [-1.926, 6.06, -10.0], [2.116, 6.164, -9.99], [-6.033, 10.214, -9.896], [-2.05, 1.907, -9.89], [-1.989, 9.925, -9.855], [-9.983, 8.053, -8.69], [-6.028, 8.032, -8.67], [-1.992, 4.009, -8.597], [-5.964, 4.024, -8.562], [-2.095, 7.957, -8.432], [-10.013, 4.093, -8.392], [1.998, 8.011, -8.382], [-8.019, 8.027, -7.188], [0.047, 4.005, -7.191], [-3.975, 4.022, -7.119], [-4.107, 8.001, -7.092], [-7.963, 4.034, -7.084], [-0.048, 8.005, -7.053], [0.007, 0.026, -7.012], [0.004, 2.049, -5.67], [-0.001, 5.983, -5.688], [-8.013, 6.049, -5.691], [-8.018, 10.008, -5.688], [-4.017, 2.012, -5.68], [-4.027, 6.007, -5.672], [-4.014, 10.031, -5.686], [-6.02, 10.033, -4.257], [-10.033, 6.02, -4.257], [-6.02, 2.007, -4.257], [-6.02, 6.02, -4.257], [2.007, 6.02, -4.257], [-2.007, 2.007, -4.257], [-2.007, 6.02, -4.257], [-10.033, 4.013, -2.838], [-10.033, 8.027, -2.838], [-6.02, 4.013, -2.838], [-6.02, 8.027, -2.838], [2.007, 8.027, -2.838], [-2.007, 4.013, -2.838], [-2.007, 8.027, -2.838], [-4.013, 8.027, -1.419], [-8.027, 4.013, -1.419], [0.0, 8.027, -1.419], [-4.013, 4.013, -1.419], [-8.027, 8.027, -1.419], [0.0, 0.0, -1.419], [0.0, 4.013, -1.419], [-4.013, 10.033, 0.0], [-8.027, 6.02, 0.0], [-4.013, 2.007, 0.0], [-4.013, 6.02, 0.0], [-8.027, 10.033, 0.0], [0.0, 2.007, 0.0], [0.0, 6.02, 0.0], [-2.007, 6.02, 1.419], [-6.02, 2.007, 1.419], [2.007, 6.02, 1.419], [-2.007, 2.007, 1.419], [-6.02, 6.02, 1.419], [-6.02, 10.033, 1.419], [-10.033, 6.02, 1.419], [-2.007, 8.027, 2.838], [-6.02, 4.013, 2.838], [2.007, 8.027, 2.838], [-2.007, 4.013, 2.838], [-6.02, 8.027, 2.838], [-10.033, 4.013, 2.838], [-10.033, 8.027, 2.838], [0.0, 4.013, 4.257], [0.0, 8.027, 4.257], [-8.027, 8.027, 4.257], [0.0, 0.0, 4.257], [-4.013, 4.013, 4.257], [-4.013, 8.027, 4.257], [-8.027, 4.013, 4.257], [-0.004, 6.022, 5.682], [-4.01, 2.005, 5.669], [-8.033, 10.046, 5.692], [-0.021, 1.996, 5.685], [-4.011, 6.02, 5.684], [-4.014, 10.042, 5.686], [-8.03, 6.006, 5.681], [-10.048, 5.972, 7.09], [-6.001, 2.019, 7.093], [-6.019, 6.012, 7.104], [-6.021, 10.073, 7.118], [-2.006, 6.022, 7.116], [1.991, 6.046, 7.119], [-2.032, 1.974, 7.124], [-10.044, 7.995, 8.436], [-5.977, 8.046, 8.479], [-2.072, 3.991, 8.514], [-1.916, 8.054, 8.521], [-6.059, 4.003, 8.545], [1.992, 8.024, 8.622], [-10.084, 4.023, 8.622], [-8.022, 8.039, 9.81], [-0.021, 3.93, 9.822], [-3.93, 8.096, 9.862], [-4.073, 4.004, 9.992], [-8.043, 4.016, 10.026], [0.002, 8.018, 10.104], [3.959, 7.997, 10.122], [-4.031, 6.128, 11.288], [-7.985, 6.117, 11.321], [0.01, 5.833, 11.33], [-8.141, 9.884, 11.422], [-4.099, 9.992, 11.432], [-0.032, 2.07, 11.458], [-4.04, 2.049, 11.577], [-2.05, 5.489, 12.617], [-5.981, 6.901, 12.582], [-9.978, 6.621, 12.673], [1.914, 5.178, 12.801], [-6.125, 9.468, 12.811], [-6.161, 2.497, 12.849], [-2.003, 2.449, 13.031], [-2.329, 4.257, 14.734], [2.96, 7.921, 14.736], [-9.102, 4.729, 14.723], [-1.021, 6.859, 14.843], [-5.08, 5.651, 14.886], [-6.485, 3.359, 15.01], [-6.514, 10.441, 15.044], [1.582, 5.616, 15.173], [0.179, 3.295, 15.469], [-4.072, 9.201, 15.489], [-8.064, 8.256, 15.492], [-4.036, 2.19, 15.512], [-3.21, 6.801, 16.549], [-7.331, 5.83, 16.534], [-11.243, 4.842, 16.556], [0.858, 7.904, 16.635], [-2.411, 4.381, 17.697], [-6.488, 10.462, 17.82], [-6.504, 3.41, 17.812], [1.567, 5.463, 17.895], [0.093, 3.136, 18.225], [-4.004, 9.158, 18.22], [-7.948, 8.151, 18.233], [-3.956, 2.135, 18.242], [-5.446, 6.831, 18.335], [-9.449, 5.873, 18.384], [-1.43, 7.866, 18.369], [-1.384, 0.852, 18.395], [-8.671, 3.505, 19.613], [-8.658, 10.508, 19.657], [-4.649, 4.492, 19.571], [-0.668, 5.49, 19.606], [-7.869, 8.12, 20.963], [0.136, 3.128, 20.977], [-3.841, 9.134, 20.959], [-3.853, 2.132, 20.986], [-9.354, 5.825, 21.161], [-1.334, 0.816, 21.183], [-5.333, 6.823, 21.139], [-1.327, 7.833, 21.16], [-6.803, 4.51, 21.338], [-6.825, 11.558, 21.352], [-2.814, 5.508, 21.33], [1.187, 6.532, 21.357], [-6.036, 9.172, 22.66], [2.004, 4.135, 22.704], [-5.998, 2.15, 22.712], [-2.019, 3.149, 22.747], [-9.258, 5.784, 23.936], [-1.221, 0.811, 23.982], [-5.283, 6.792, 23.922], [-1.223, 7.802, 23.946]]}}], "notes_on_the_results": {"notes": ["at hole barriers under 0.02 eV the Fermi level is inside r²SCAN's own valence band, whose holes may hold the barrier up", "in 2 of its 3 cells the two crystals have mixed, so the interface isn't abrupt: the barrier there is that of the mixed layer found, and not of the contact's own crystal and face, and the interface energy includes the heat of that reaction, as far as this thin cell and short search let it go", "the search could add or remove atoms at the chemical potentials given, as if from a reservoir, and the interface energy includes what that gained; had the two crystals been their only source, with pure elements left over, the same cells would give 0.40 J/m², or less if those elements reacted in turn"]}, "run_times": ["structure search with the learned potential PET-MAD, 4 runs (147 to 202 atoms): 651 to 1,018 s each on 16 vCPUs (AMD EPYC).", "r²SCAN relaxation in our DFT code, 2 runs (166 to 169 atoms): 449 to 489 s each on 16 vCPUs (AMD EPYC).", "r²SCAN single point in our DFT code (169 atoms): 253 s on 60 vCPUs (AMD EPYC).", "r²SCAN single point in our DFT code, 2 runs (166 to 202 atoms): 294 to 375 s each on 60 vCPUs (Intel Xeon).", "r²SCAN relaxation in our DFT code (202 atoms): 289 s on 60 vCPUs (Intel Xeon)."]}